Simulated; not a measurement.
{"formula": "GaMo4S8", "space_group": "F-43m", "property": "relaxed structure and ground state", "method": {"name": "r²SCAN", "program": "ABINIT 10.8.3", "in_general": "The crystal is relaxed with density functional theory in ABINIT, a plane-wave PAW code, using r²SCAN, a meta-GGA functional, with spin. DFT starts from a learned potential's guess (PET-MAD or PET-OMat) where that lies near the starting structure, and from the starting structure too where the guess goes far. A few collinear magnetic orders are tried wherever a moment survives, and the relaxation keeps the starting symmetry unless such an order lowers it. All this is at 0 K, for perfectly ordered crystals, without zero-point energy, spin–orbit coupling, a Hubbard U or long-range dispersion forces. ABINIT's PAW files are the JTH set, which was made with PBE."}, "caution": "Some of these results are doubtful; see the notes after them.", "structure": {"cell": {"a": 9.798}, "sites": [["Ga", "4a", 0, 0, 0], ["Mo", "16e", 0.3983, 0.3983, 0.3983], ["S", "16e", 0.1349, 0.1349, 0.1349], ["S", "16e", 0.6332, 0.6332, 0.6332]], "relaxed_in": "r²SCAN", "starting_structure": "a measured one from the Crystallography Open Database", "before_relaxation": {"space_group": "F-43m", "cell": {"a": 9.74}, "sites": [["Ga", "4a", 0, 0, 0], ["Mo", "16e", 0.3974, 0.3974, 0.3974], ["S", "16e", 0.135, 0.135, 0.135], ["S", "16e", 0.6343, 0.6343, 0.6343]]}}, "values": {"volume_Å3_per_atom": 18.09, "density_g_per_cm3": 5.01, "formation_energy_eV_per_atom": -0.929, "band_gap_eV": 0.32, "least_direct_gap_eV": 0.43, "magnetic_order": "ferromagnetic", "net_spin_moment_μB_per_formula_unit": 1.0, "largest_atomic_spin_moment_μB": 0.18}, "measured": ["Measured at an unlisted temperature: a = 9.740 Å (Journal of Solid State Chemistry, 1984; COD 1008242). The relaxed volume is 1.8% larger. In the measured cell, the relaxed fractional coordinates put every atom within 0.02 Å of its measured place."], "notes_on_the_results": {"notes": ["Relaxed GaMo₄S₈: space group F-43m, 13 atoms in the primitive cell, 18.09 Å³ per atom, 5.01 g/cm³", "Neighbours: Ga has 4 S at 2.29 Å [GaS₄ tetrahedron]. Mo has 6 S (3 at 2.34 and 3 at 2.62 Å) and 3 Mo at 2.82 Å [MoS₆ octahedron, uneven bonds, angles 75 to 104°]. S1 has 1 Ga at 2.29 Å and 3 Mo at 2.62 Å. S2 has 3 Mo at 2.34 Å.", "Formation energy: −0.929 eV per atom, from α-Ga (space group Cmce), bcc Mo (space group Im-3m) and orthorhombic S₈ (space group Fddd).", "Magnetism: undecided, since the lowest states are too close to rank with confidence. One has opposed spins and no net moment, and the results here are for another, which is ferromagnetic, with a net moment of 1.00 μB per formula unit (μ₀M = 0.050 T). The moments within atomic spheres, whose radii are about 0.4 of each atom's shortest bond and so grow with it, are Mo 0.17 μB.", "This is the lowest state found from 19 collinear starts. On one structure close to the final one, rougher runs with fewer k-points give the states these energies in meV per Mo, by the share of Mo–Mo pairs that are opposed: all at 4.13 Å, −3.3; parallel, 0. With each relaxed and with the full k-points, the best other state lies 0.9 meV per Mo higher.", "The starting symmetry leaves electrons in a partly filled degenerate level, so strains that split it were tried too, and led to this state.", "Parallel spins gain 24 meV per Mo on leaving the crystal's symmetry, under which the electrons share a degenerate level's orbitals equally. That comes from filling some of those orbitals rather than others, together with the distortion, and mostly from the filling if the atoms hardly move.", "That distortion strains the crystal by up to 1.2% and shifts atoms by up to 0.05 Å, which is averaged out in the structure above. Before that averaging, 3/4 of Mo has 6 S at 2.33 to 2.62 Å and 1/4 has 6 S (3 at 2.36 and 3 at 2.64 Å).", "Band gap (r²SCAN): 0.32 eV, indirect, from X to Γ. Both edges belong to the minority spin. The least direct gap within one spin is 0.43 eV, at a point near k = (0.8, 0.5, 0.2). Here k is in the reciprocal axes of the conventional cell."]}, "run_times": {"this_calculation": ["ABINIT, r²SCAN single point, 28 runs: from 2.2 min (13 atoms, 5×5×5 k-mesh, light settings) to 54 min (26 atoms, 49 k-points, spin-polarised) on 16 vCPUs, summing to 5.9 h.", "The learned potential PET-OMat, finite-difference Hessian to precondition DFT's relaxation, 2 runs (13 atoms): 8 s each on 4 vCPUs.", "ABINIT, r²SCAN relaxation, 2 runs (13 atoms, spin-polarised): 11 min (5×5×5 k-mesh, 2 steps) and 28 min (50 k-points, 5 steps) on 16 vCPUs.", "ABINIT, r²SCAN single point with band energies (13 atoms, 108 k-points, bands at 81 k-points, spin-polarised): 24 min on 16 vCPUs (Intel Xeon).", "Together these used 111 vCPU-hours."]}}